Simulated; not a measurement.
{"formula": "Cu2HgSnTe2Se2", "space_group": "C2", "property": "point defect", "of": {"defect": "Se vacancy"}, "method": {"name": "HSE06 supercell at one k-point, with the atoms held where r²SCAN+rVV10 left them after a search in PBEsol, and corrected for its size", "program": "VASP 6.6.1, with our DFT code for the band gap and the permittivities, and pydefect 0.10.1 for the correction", "known_error": "Seven anion vacancies' levels were 0.5 eV from measured ones on average; those tests had no host whose gap r²SCAN closes."}, "notes": ["Charges from +2 to −2 were calculated, in a supercell of 48 atoms whose images lie 11.2 Å apart. There, at one mean-value k-point, away from Γ, VASP relaxed twelve defect structures with PBEsol, and then, with r²SCAN+rVV10, the best at each charge that the defect held. A relaxation stops, often at its first step in the second functional, once it is predicted to gain under 4 meV more in the first or 8 meV in the second, and that gain is counted. One that runs out of steps may have up to 50 meV left. The size correction (after Kumagai and Oba) uses a static permittivity of 17 to 20 by axis, from our DFT code's perturbation theory with r²SCAN. That functional gives this crystal next to no gap, so the permittivity is a rough one, from a coarse k-mesh that avoids the points of high symmetry.", "The remaining notes are on the crystal's structure and ground state.", "r²SCAN+rVV10 puts Cu's and Ag's filled d levels too high, so such a compound's gap is typically 0.6 to 1.1 eV too narrow, and can close."], "caution": "Some of these results are doubtful; see the notes after them.", "values": {"host_band_gap_eV": 0.37, "stable_charges": [0], "transition_levels": []}, "structure": {"cell": {"a": 13.254, "b": 6.028, "c": 6.018, "beta": 116.4}, "sites": [["Cu", "4c", 0.2499, 0, 0.2766], ["Hg", "2a", 0, 0.4976, 0], ["Sn", "2b", 0, 0.0284, 0.5], ["Te", "4c", 0.1451, 0.7609, 0.8873], ["Se", "4c", 0.14, 0.2514, 0.3918]], "relaxed_in": "r²SCAN+rVV10", "starting_structure": "a calculated one from the Open Quantum Materials Database"}, "ground_state": {"method": "r²SCAN+rVV10", "program": "our DFT code", "energy_above_hull_meV_per_atom": 23, "magnetic_order": "none"}, "notes_on_the_results": {"notes": ["VASP then ran HSE06 on one of the defect's structures and on the perfect cell, with the atoms held. Those are the states that were stable in r²SCAN or might become so, and the hybrid hasn't tested any other charge. The valence-band top is the perfect cell's highest level, moved by r²SCAN's step from its k-point to the true top, and the gap of 0.4 eV is HSE06's by our DFT code. Spin–orbit coupling is left out, and may narrow that gap by up to a few tenths of an eV.", "The defect is neutral at every Fermi level, with no level found in the gap. No positive state was found to be stable in the gap. No negative state was found to be stable in the gap.", "Counting from the valence-band top, the study from r²SCAN+rVV10's energies, in the same gap, has no level in the gap.", "At a charge of 0, its 2 nearest Cu (at first 2.40 Å away) move about 0.65 Å outwards, its nearest Sn (at first 2.60 Å away) moves about 0.4 Å inwards, and its nearest Hg (at first 2.70 Å away) moves about 0.7 Å inwards.", "In r²SCAN+rVV10 the crystal's bands meet or nearly do, so its step to the valence-band top is rough."]}, "run_times": {"this_property": ["Our DFT code, r²SCAN single point, 2 runs (8 atoms): 18 s (50 k-points) and 82 s (432 k-points) on 4 vCPUs (Intel Xeon Platinum 8488C).", "Our DFT code, r²SCAN single point with band energies, 3 runs (8 atoms): from 15 s (5×5×5 k-mesh, bands at 4 k-points) to 2.2 min (200 k-points, bands at 296 k-points) on 4 vCPUs (Intel Xeon), summing to 2.8 min.", "Our DFT code, r²SCAN single point with band energies (8 atoms, 200 k-points, bands at 10 k-points): 6 s on 16 vCPUs (AMD EPYC).", "Our DFT code, HSE06 single point with band energies, 3 runs (8 atoms, 75 k-points): from 2.5 min (bands at 2 k-points) to 3.4 min (bands at 5 k-points) on 16 vCPUs (AMD EPYC), summing to 8.8 min.", "Our DFT code, HSE06 single point (8 atoms, 75 k-points): 73 s on 16 vCPUs (AMD EPYC).", "Our DFT code, r²SCAN DFPT permittivity and Born charges with their ground state (8 atoms, 42 k-points): 3.0 min on 16 vCPUs (AMD EPYC).", "Our DFT code, r²SCAN DFPT Γ-point phonons with their ground state (8 atoms, 42 k-points): 78 min on 4 vCPUs (Intel Xeon 6975P-C).", "pydefect, finite-size charge corrections, 10 runs: 2 s each on 4 vCPUs, summing to 20 s.", "Its runs, timed or not, include those on the perfect crystal, and the semilocal search for the defect's structures."]}}